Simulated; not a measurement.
{"formula": "Ca2YRhO6", "space_group": "P2_1/c", "property": "magnetic ground state among collinear orders", "method": {"name": "r²SCAN", "program": "dft", "known_error": "On oxides and halides that come out as metals without a U in our tests, it told rightly whether a magnet has a net moment or is an antiferromagnet in 25 of 44, and gave moments to 32 of 38 that have no magnetic order. Its competing phases and elements may have used any of our builds. Put on one zero, their energies agreed within 0.13 meV per atom in nine of ten, but about one magnetic run in fifty ended in another state."}, "notes": ["The moments are spins alone, and a site's is that within a sphere whose radius is about 0.4 of its atom's shortest bond. That holds only a third to three quarters of a 4d or 5d ion's spin.", "A label such as O1 counts that element's sites, in the structure's order.", "Without a U, r²SCAN can turn an insulating oxide or halide with moments into a metal.", "r²SCAN can give a metal moments that are too large, or that the real one lacks, and can choose the wrong order."], "caution": "Some of these results are doubtful; see the notes after them.", "values": {"magnetic_order": "ferromagnetic", "kind_of_order_is_decided_in_this_method": true, "net_moment_μB_per_formula_unit": 2.0, "magnetisation_T": 0.18, "site_moments_μB": {"Rh": 0.94, "O1": 0.12, "O2": 0.13, "O3": 0.13}, "spin_polarisation_at_fermi_level_percent": -100, "whole_band_gap_of_the_insulating_spin_eV": 2.8, "list_of_orders": [{"order": "parallel spins", "energy_meV_per_magnetic_atom": 0}, {"order": "spins opposed in half of the Rh–Rh pairs at 5.54 Å and none at 5.61 Å", "energy_meV_per_magnetic_atom": 18.0}, {"order": "spins opposed in none of the Rh–Rh pairs at 5.54 Å and half at 5.61 Å", "energy_meV_per_magnetic_atom": 31}, {"order": "spins opposed in all of the Rh–Rh pairs at 5.54 Å and none at 5.61 Å", "energy_meV_per_magnetic_atom": 36}]}, "structure": {"cell": {"a": 5.536, "b": 5.76, "c": 9.624, "beta": 124.31}, "sites": [["Ca", "4e", 0.2676, 0.0584, 0.7495], ["Y", "2a", 0, 0, 0], ["Rh", "2d", 0.5, 0, 0.5], ["O", "4e", 0.1588, 0.0421, 0.2684], ["O", "4e", 0.27, 0.687, 0.0546], ["O", "4e", 0.3821, 0.2175, 0.062]], "relaxed_in": "r²SCAN", "starting_structure": "a calculated one from the Alexandria database"}, "ground_state": {"method": "r²SCAN", "program": "dft", "energy_above_hull_meV_per_atom": 52}, "notes_on_the_results": {"notes": ["By their coarse meshes of k-points, the list's energies can be several meV off.", "The polarisation is averaged over about 0.1 eV, and is negative since it favours the minority spin.", "This is the lowest state found from ten collinear starts. The list's distances and energies, per Rh, are from rougher runs with fewer k-points, on the structure relaxed from parallel spins. With the two compared states relaxed and with the full k-points, the best other state of short period (spins opposed in all of the pairs at 5.54 Å and none at 5.61 Å) lies 28 meV per Rh higher. An order that turns over less often, as with two layers up and two down, or unevenly, as with one spin in four, lies closer to parallel spins, at +17.6 meV per Rh with the full k-points, but isn't counted as the best other state. At least one more order whose period is longer than the shortest in its direction lies closer too, and isn't counted either. The list leaves out further states, from +43 up.", "It is a half-metal, with its gap in the majority spin.", "The ground state leaves out spin–orbit coupling, which is strong on Rh, and can change or remove the moments, and with them the order and any gap."]}}